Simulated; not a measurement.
{"series": "Core levels after a step on bare Cu(111): a precursor of Mo dissociates at its bond to Cl", "what_changes": "the rest of the precursor", "about": "These values are gathered from the members' own records, and the series may have further members that aren't given here. A pair of members is compared in the methods that have both. The methods disagree on it if two put it in opposite orders, each by more than any stated margin, and it's otherwise too close to tell if one is within that margin. Signs are counted likewise. A percentage is null where the mean size is within the margin. Agreement between methods doesn't show that they're right.", "quantities": [{"quantity": "Mo 3d5/2 binding energy from the Fermi level, in eV", "methods_and_checks": ["Plane-wave PAW DFT in VASP 6.6.1, as the difference of total energies with and without a core hole, corrected on a surface for the hole's periodic images. Each functional takes the same structure, which r²SCAN+rVV10 in our DFT code relaxed, mostly from a learned potential's proposal. Each element's binding energies are tied to one measured line, so the functionals' agreement on their size shows little, and it's their changes between members that test them. The runs have a frozen core, and on our test molecules r²SCAN's 2p shifts of Al, Si, P and S were on average 6 to 7% larger than all-electron PySCF's, by up to 0.6 eV, and some metals' were off by as large a share or more. A small shift whose initial- and final-state parts nearly cancel can be off by a larger one. A member with unlike atoms of an element gives the sort that its note names. Unless the quantity names an element, that atom can be of another element from one member to the next, as the one that binds comes first. Outside metals each face has its own zero, its vacuum level, so a change of binding energy between faces includes that of their potentials, and spectra wouldn't show it as it stands. Members can differ in their site and coverage, and their own records have the known errors."], "members": [{"member": "MoCl₅", "note": "3d5/2 of Mo in Cl4Mo, bonded to 4 Cl, and to 3 Cu of the surface; its own record has a doubt; its sort is unchecked against measurements", "r²SCAN": 228.12, "RPBE": 228.02, "PBEsol": 228.0}, {"member": "MoOCl₄", "note": "3d5/2 of Mo in Cl3MoO, bonded to O and 3 Cl, and to 2 Cu of the surface; its own record has a doubt; its sort is unchecked against measurements", "r²SCAN": 228.94, "RPBE": 228.77, "PBEsol": 228.75}, {"member": "MoO₂Cl₂", "note": "3d5/2 of Mo in ClMoO2, bonded to 2 O and Cl, and to Cu of the surface; its sort is unchecked against measurements", "r²SCAN": 229.56, "RPBE": 229.39, "PBEsol": 229.37}], "agreement": {"margin": 0.1, "all methods": {"on_each_member's_sign": {"agree": 3, "disagree": 0}, "on_each_pair's_order": {"agree": 3, "disagree": 0}}, "RPBE against r²SCAN": {"on_each_member's_sign": {"agree": 3, "disagree": 0}, "on_each_pair's_order": {"agree": 3, "disagree": 0}, "mean_difference": -0.147, "mean_absolute_difference_as_percent_of_the_mean_size": 0.1, "mean_absolute_difference_in_changes_between_members_as_percent_of_their_mean_size": 4.9}, "PBEsol against r²SCAN": {"on_each_member's_sign": {"agree": 3, "disagree": 0}, "on_each_pair's_order": {"agree": 3, "disagree": 0}, "mean_difference": -0.167, "mean_absolute_difference_as_percent_of_the_mean_size": 0.1, "mean_absolute_difference_in_changes_between_members_as_percent_of_their_mean_size": 4.9}}}, {"quantity": "Cl 2p3/2 binding energy from the Fermi level, in eV", "methods_and_checks": ["Plane-wave PAW DFT in VASP 6.6.1, as the difference of total energies with and without a core hole, corrected on a surface for the hole's periodic images. Each functional takes the same structure, which r²SCAN+rVV10 in our DFT code relaxed, mostly from a learned potential's proposal. Each element's binding energies are tied to one measured line, so the functionals' agreement on their size shows little, and it's their changes between members that test them. The runs have a frozen core, and on our test molecules r²SCAN's 2p shifts of Al, Si, P and S were on average 6 to 7% larger than all-electron PySCF's, by up to 0.6 eV, and some metals' were off by as large a share or more. A small shift whose initial- and final-state parts nearly cancel can be off by a larger one. A member with unlike atoms of an element gives the sort that its note names. Unless the quantity names an element, that atom can be of another element from one member to the next, as the one that binds comes first. Outside metals each face has its own zero, its vacuum level, so a change of binding energy between faces includes that of their potentials, and spectra wouldn't show it as it stands. Members can differ in their site and coverage, and their own records have the known errors."], "members": [{"member": "MoCl₅", "note": "2p3/2 of Cl, bonded to 3 Cu of the surface; its sort is unchecked against measurements", "r²SCAN": 198.29, "RPBE": 198.35, "PBEsol": 198.38}, {"member": "MoOCl₄", "note": "2p3/2 of Cl, bonded to 3 Cu of the surface; its sort is unchecked against measurements", "r²SCAN": 198.28, "RPBE": 198.34, "PBEsol": 198.36}, {"member": "MoO₂Cl₂", "note": "2p3/2 of Cl, bonded to 3 Cu of the surface; its sort is unchecked against measurements", "r²SCAN": 198.3, "RPBE": 198.37, "PBEsol": 198.38}], "agreement": {"margin": 0.1, "all methods": {"on_each_member's_sign": {"agree": 3, "disagree": 0}, "on_each_pair's_order": {"agree": 0, "disagree": 0, "too_close_to_tell": 3}}, "RPBE against r²SCAN": {"on_each_member's_sign": {"agree": 3, "disagree": 0}, "on_each_pair's_order": {"agree": 0, "disagree": 0, "too_close_to_tell": 3}, "mean_difference": 0.0633, "mean_absolute_difference_as_percent_of_the_mean_size": 0.0, "mean_absolute_difference_in_changes_between_members_as_percent_of_their_mean_size": null}, "PBEsol against r²SCAN": {"on_each_member's_sign": {"agree": 3, "disagree": 0}, "on_each_pair's_order": {"agree": 0, "disagree": 0, "too_close_to_tell": 3}, "mean_difference": 0.0833, "mean_absolute_difference_as_percent_of_the_mean_size": 0.0, "mean_absolute_difference_in_changes_between_members_as_percent_of_their_mean_size": null}}}, {"quantity": "shift from the substrate's own line, of a surface atom that the species has changed, in eV", "methods_and_checks": ["Plane-wave PAW DFT in VASP 6.6.1, as the difference of total energies with and without a core hole, corrected on a surface for the hole's periodic images. Each functional takes the same structure, which r²SCAN+rVV10 in our DFT code relaxed, mostly from a learned potential's proposal. Each element's binding energies are tied to one measured line, so the functionals' agreement on their size shows little, and it's their changes between members that test them. The runs have a frozen core, and on our test molecules r²SCAN's 2p shifts of Al, Si, P and S were on average 6 to 7% larger than all-electron PySCF's, by up to 0.6 eV, and some metals' were off by as large a share or more. A small shift whose initial- and final-state parts nearly cancel can be off by a larger one. A member with unlike atoms of an element gives the sort that its note names. Unless the quantity names an element, that atom can be of another element from one member to the next, as the one that binds comes first. Outside metals each face has its own zero, its vacuum level, so a change of binding energy between faces includes that of their potentials, and spectra wouldn't show it as it stands. Members can differ in their site and coverage, and their own records have the known errors."], "members": [{"member": "MoCl₅", "note": "2p3/2 of surface Cu bonded to 9 Cu, and to Cl of the species; its sort is unchecked against measurements", "r²SCAN": -0.17, "RPBE": -0.19, "PBEsol": -0.19}, {"member": "MoOCl₄", "note": "2p3/2 of surface Cu bonded to 9 Cu, and to Cl of the species; its sort is unchecked against measurements", "r²SCAN": -0.17, "RPBE": -0.18, "PBEsol": -0.18}, {"member": "MoO₂Cl₂", "note": "2p3/2 of surface Cu bonded to 9 Cu, and to O of the species; its sort is unchecked against measurements", "r²SCAN": -0.13, "RPBE": -0.13, "PBEsol": -0.12}], "agreement": {"margin": 0.1, "all methods": {"on_each_member's_sign": {"agree": 3, "disagree": 0}, "on_each_pair's_order": {"agree": 0, "disagree": 0, "too_close_to_tell": 3}}, "RPBE against r²SCAN": {"on_each_member's_sign": {"agree": 3, "disagree": 0}, "on_each_pair's_order": {"agree": 0, "disagree": 0, "too_close_to_tell": 3}, "mean_difference": -0.01, "mean_absolute_difference_as_percent_of_the_mean_size": 6.4, "mean_absolute_difference_in_changes_between_members_as_percent_of_their_mean_size": null}, "PBEsol against r²SCAN": {"on_each_member's_sign": {"agree": 3, "disagree": 0}, "on_each_pair's_order": {"agree": 0, "disagree": 0, "too_close_to_tell": 3}, "mean_difference": -0.00667, "mean_absolute_difference_as_percent_of_the_mean_size": 8.5, "mean_absolute_difference_in_changes_between_members_as_percent_of_their_mean_size": null}}}, {"quantity": "O 1s binding energy from the Fermi level, in eV", "methods_and_checks": ["Plane-wave PAW DFT in VASP 6.6.1, as the difference of total energies with and without a core hole, corrected on a surface for the hole's periodic images. Each functional takes the same structure, which r²SCAN+rVV10 in our DFT code relaxed, mostly from a learned potential's proposal. Each element's binding energies are tied to one measured line, so the functionals' agreement on their size shows little, and it's their changes between members that test them. The runs have a frozen core, and on our test molecules r²SCAN's 2p shifts of Al, Si, P and S were on average 6 to 7% larger than all-electron PySCF's, by up to 0.6 eV, and some metals' were off by as large a share or more. A small shift whose initial- and final-state parts nearly cancel can be off by a larger one. A member with unlike atoms of an element gives the sort that its note names. Unless the quantity names an element, that atom can be of another element from one member to the next, as the one that binds comes first. Outside metals each face has its own zero, its vacuum level, so a change of binding energy between faces includes that of their potentials, and spectra wouldn't show it as it stands. Members can differ in their site and coverage, and their own records have the known errors."], "members": [{"member": "MoOCl₄", "note": "1s of O in Cl3MoO, bonded to Mo; its sort is unchecked against measurements", "r²SCAN": 529.89, "RPBE": 530.06, "PBEsol": 530.25}, {"member": "MoO₂Cl₂", "note": "1s of O in ClMoO2, bonded to Mo, and to Cu of the surface; its sort is unchecked against measurements", "r²SCAN": 530.05, "RPBE": 530.08, "PBEsol": 530.25}], "agreement": {"margin": 0.1, "all methods": {"on_each_member's_sign": {"agree": 2, "disagree": 0}, "on_each_pair's_order": {"agree": 0, "disagree": 0, "too_close_to_tell": 1}}, "RPBE against r²SCAN": {"on_each_member's_sign": {"agree": 2, "disagree": 0}, "on_each_pair's_order": {"agree": 0, "disagree": 0, "too_close_to_tell": 1}, "mean_difference": 0.1, "mean_absolute_difference_as_percent_of_the_mean_size": 0.0, "mean_absolute_difference_in_changes_between_members_as_percent_of_their_mean_size": 87.5}, "PBEsol against r²SCAN": {"on_each_member's_sign": {"agree": 2, "disagree": 0}, "on_each_pair's_order": {"agree": 0, "disagree": 0, "too_close_to_tell": 1}, "mean_difference": 0.28, "mean_absolute_difference_as_percent_of_the_mean_size": 0.1, "mean_absolute_difference_in_changes_between_members_as_percent_of_their_mean_size": 100.0}}}]}